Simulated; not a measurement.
{"formula": "Pd5GaAs", "space_group": "P4/mmm", "property": "Seebeck coefficient against doping and temperature", "of": {"carriers": "electrons"}, "method": {"name": "Boltzmann equation at a constant relaxation time, on HSE06's bands with spin–orbit coupling, as our own script fitted them to its levels and r²SCAN's", "program": "The DFT code and BoltzTraP2 26.3.1", "known_error": "In our tests on five undoped semimetals at 300 K, it had the wrong sign in two, and missed the measured coefficients by 8 to 79 μV/K, while it gave another, Fe₂VAl, a false gap of about 1 eV. In later tests with the DFT code on ScAs and WSi₂, whose bands overlap by over 1 eV, it had the right signs, and missed their small coefficients by up to 7 μV/K. Our only test on a doped crystal whose bands overlap by over 0.1 eV in r²SCAN was Cu₃SbSe₄, which is really a semiconductor, and there it missed measured coefficients by up to 370 μV/K."}, "notes": ["Each mass is that of one parabolic band with as many electrons and the same conductivity or Seebeck coefficient. Those are of the electrons alone, and count the undoped crystal's own among them.", "The values without an axis are for grains of all orientations side by side.", "While one sign of carrier conducts, the coefficient depends on how the relaxation time changes with energy, and not on its length. The second set of values has scattering in proportion to the density of states, which in doped crystals missed measurements by more, nearly always falling short, and sometimes had the wrong sign. Among undoped semimetals it had the measured sign in CoSi, NbP, NbAs, TaAs and ScAs, but on r²SCAN's bands not in Fe₂VAl.", "Doping only moves the Fermi level in the static crystal's bands, which is crude at 10²¹ per cm³. Phonon drag and polarons are left out, and whether the crystal can be so doped or so heated isn't calculated."], "caution": "Some of these results are doubtful; see the notes after them.", "values": {"seebeck_coefficient_microvolt_per_K": null}, "structure": {"cell": {"a": 3.957, "c": 6.889}, "sites": [["Pd", "1a", 0, 0, 0], ["Pd", "4i", 0, 0.5, 0.2786], ["Ga", "1c", 0.5, 0.5, 0], ["As", "1b", 0, 0, 0.5]], "relaxed_in": "r²SCAN", "starting_structure": "a calculated one from the Materials Project"}, "ground_state": {"method": "r²SCAN", "program": "dft", "energy_above_hull_meV_per_atom": 0, "magnetic_order": "none"}, "notes_on_the_results": {"notes": ["The interpolation misses further points by about 18 meV, which is more than our check allows. So the figures are only a guide, and aren't counted as this crystal's values.", "The bands are r²SCAN's, corrected by a fit to HSE06's own levels at 66 k-points. Near the edges the fit misses a point that is left out of it by about 28 meV, on average.", "The bands have an overlap of 2.23 eV, against an overlap of 1.72 eV in r²SCAN with spin–orbit coupling. A narrow gap or an overlap can change much with the method, and these results with it.", "Within 0.3 eV of their bottom, the conduction bands have minima at a point near k = (0.5, 0.46, 0) (one valley). Here k is in the reciprocal axes of the conventional cell. Valleys with a barrier of under 15 meV between them count as one.", "BoltzTraP2 interpolated the bands from 813 k-points that symmetry leaves distinct, and misses further points in and around the overlap by about 18 meV.", "If the real crystal has a gap, even HSE06 may leave it too narrow or closed, since the structure was relaxed without one, which can move the bonds that set it.", "The undoped crystal's own electrons and holes change the coefficient by 10 μV/K or more up to 10²¹ per cm³ at 300 K, up to 10²¹ at 600 K and up to 10²¹ at 900 K, and the second set's often at heavier doping and lower temperature too. Those values, of which some even have their sign reversed, hang on the overlap, and on giving electrons and holes the same relaxation time.", "The undoped values hang on the overlap, and the coefficient above all on the assumption that electrons and holes have the same relaxation time.", "No doping that was calculated gives the coefficient the carriers' own sign, so they have no power factor."]}, "run_times": {"this_property": ["r²SCAN+SOC single point with band energies, 14 runs (7 atoms, 486 k-points): from 13 s (bands at 4 k-points) to 22 s (bands at 89 k-points) on 16 vCPUs (AMD EPYC), summing to 4.3 min.", "Gaussian-process model of a hybrid's correction to the bands, 5 runs: 1 to 2 s each on 4 vCPUs (AMD EPYC), summing to 9 s.", "HSE06+SOC single point with band energies, 5 runs (7 atoms, 75 k-points, light settings): from 3.7 min (bands at 9 k-points) to 5.5 min (bands at 12 k-points) on 16 vCPUs (AMD EPYC), summing to 24 min.", "BoltzTraP2, band interpolation and Boltzmann transport (7 atoms, 17 bands, 813 irreducible k-points): 39 s on 4 vCPUs (AMD EPYC).", "BoltzTraP2, band interpolation and search for valleys (7 atoms, 17 bands, 813 irreducible k-points): 27 s on 4 vCPUs (AMD EPYC).", "Together these used 7.8 vCPU-hours."]}}